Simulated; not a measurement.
{"material": "amorphous SiO₂/largely crystalline HfO₂ with an oxide layer of 75% Ta and 25% B", "family": "dipole layers between amorphous silica and largely crystalline hafnia", "design": {"dopant": "Ta", "codopant": "B", "share": 25}, "added_cations_1e14_per_cm2": {"B": 1.81, "Ta": 5.44}, "method": "Learned potentials made this structure. NEP89 quenched the two films, and PET-MAD relaxed them, and then, with every mass set to 25 u, melted the middle of the stack at 5000 K, held it at 3200 K for 4.5 ps, cooled it to 1400 K in 9 ps and then to 100 K, and relaxed it. r²SCAN at 500 eV (PAW, Γ point, dipole correction) then relaxed it for up to 12 steps, towards 0.12 eV/Å. Atoms tagged 0 stayed where the potentials put them, and those tagged 2 moved as one body. The undoped stacks' and crystalline oxides' values were calculated beforehand in the DFT code, with the same PAW files. A threshold shift is the vacuum step of a blank, which is the same stack with a layer of HfO₂, less this stack's.", "check_against_measurements": "This method missed its check: for six elements, differences between mean shifts were 0.32 V off, where 0.25 was allowed and predicting no change gives 0.44. That supports a large change's direction, and not its size. The other quantities are unchecked.", "limits": "There is no silicon channel, gate metal or fixed charge, and the layer was put at the interface by hand. The potentials have no explicit long-range electrostatics. PET-MAD's energies favour large dipoles more than r²SCAN's do, so it probably exaggerates differences between layers. The slab's free faces can set its gap. The melt's height is fixed by an assumed volume for each oxide, which the added thickness mostly repeats.", "note": "This is one small glass. Its step scatters from glass to glass by 0.6 to 1.2 V, depending on the layer, so only the mean of many is a prediction. A state's shares are as the DFT code divides it among the atoms, and another division would give other shares.", "zero_of_the_shifts": "The blank only adds HfO₂ to HfO₂, which should shift nothing, yet its vacuum step lies 0.26 ± 0.05 V from that of the stack with no layer, for an unknown cause. So the zero of these shifts is unsure by about that much, and those from the blank were mostly more negative than the measured ones. This layer's mean shift is negative from the blank and positive from the stack with no layer, so the calculation doesn't show which way it moves a threshold.", "threshold_shift_of_all_cells_V": {"mean": -0.189, "standard_error": 0.071, "cells": 127, "mean_from_the_stack_with_no_layer": 0.075}, "r2SCAN": {"vacuum_step_hafnia_less_silica_eV": -2.308, "slab_gap_eV": 4.04, "highest_filled_state_shares": {"O": 0.95, "Si": 0.0, "Hf": 0.03, "Ta": 0.01, "B": 0.0}, "lowest_empty_state_shares": {"O": 0.43, "Si": 0.0, "Hf": 0.55, "Ta": 0.02, "B": 0.0}, "threshold_shift_V": 1.218, "largest_force_left_eV_per_angstrom": 0.06, "dopants": {"B": {"effective_coordination_number": 2.97, "oxygen_bond_angstrom": 1.363, "share_of_its_oxygens_on_Si": 0.33, "share_of_its_oxygens_on_Hf": 0.33}, "Ta": {"effective_coordination_number": 5.03, "oxygen_bond_angstrom": 1.936, "share_of_its_oxygens_on_Si": 0.14, "share_of_its_oxygens_on_Hf": 0.72}}, "Si_O_Si_bridges": 45, "oxygens_on_one_Si": 6, "O_O_bonds": 0}, "structure_from_the_learned_potentials": {"cell_angstrom": [10.5, 10.5, 30.0], "elements": "O O O Si O O Si Si O O O O O O Si O O Si Si O O O Si O O Si Si Si Si O O O Si Si O O O O O O O O O Si O Si O O O O O O Si Si Si O Si O Si O Si O O Si O Si Si O O O O O O O Hf Hf O O O Hf O O O Hf O Hf Hf O O O O Hf O Hf O O Hf O Hf O Hf O O Hf O Hf O O O O O O Hf O O O O Hf Hf Hf O O O O O Hf O Hf O O O Hf Hf Hf O O Hf O Hf O O O O O Ta O Ta O O O B O O Ta O Ta Ta B O O O O O O O O O O Ta O", "tags": "01010100010011000111100111110000001010000111001100110011100000001111001121211112211112222111111121111222212212222111221122211112121121122122112111111111111111111111111111", "positions_angstrom": [[1.491, 1.993, 9.008], [2.642, 3.812, 10.639], [9.067, 2.102, 5.502], [5.032, 9.212, 12.973], [9.126, 8.83, 7.66], [2.589, 5.968, 11.94], [10.117, 4.784, 8.384], [3.852, 3.66, 6.671], [1.049, 8.034, 7.727], [4.17, 10.232, 12.071], [8.272, 7.332, 5.659], [5.706, 0.946, 8.229], [7.389, 2.069, 10.027], [0.241, 10.182, 9.1], [5.2, 6.271, 7.286], [8.322, 10.027, 5.464], [3.523, 3.583, 8.231], [0.663, 0.933, 9.999], [2.373, 4.419, 12.096], [0.781, 4.134, 12.381], [7.763, 7.555, 10.7], [2.605, 4.09, 5.759], [10.39, 8.672, 8.662], [1.692, 0.404, 11.147], [9.722, 6.228, 12.053], [8.452, 2.236, 11.253], [6.758, 8.825, 10.719], [10.041, 4.714, 11.516], [1.323, 4.971, 6.133], [8.034, 4.657, 5.856], [4.728, 7.453, 6.28], [4.507, 6.543, 8.733], [7.152, 0.854, 8.98], [3.943, 8.838, 6.576], [2.886, 8.013, 10.538], [4.949, 4.838, 6.581], [10.37, 4.85, 9.942], [9.481, 3.463, 7.68], [6.614, 1.457, 5.783], [8.233, 0.871, 7.761], [0.058, 4.29, 5.394], [7.415, 10.034, 9.876], [3.486, 4.038, 13.24], [4.02, 7.955, 9.391], [1.112, 4.947, 7.761], [1.286, 8.006, 6.114], [9.858, 1.55, 10.765], [3.794, 1.614, 10.216], [4.82, 10.1, 6.149], [6.773, 6.34, 7.547], [8.732, 3.809, 11.486], [10.227, 7.771, 9.972], [9.26, 3.594, 6.063], [5.319, 1.043, 6.639], [2.879, 2.759, 9.46], [4.176, 7.833, 12.885], [3.188, 0.868, 11.543], [9.29, 6.03, 7.744], [9.034, 8.709, 6.035], [0.013, 8.662, 5.386], [8.076, 6.075, 6.663], [2.578, 8.879, 5.725], [1.52, 6.485, 5.636], [8.101, 0.973, 6.138], [5.371, 8.521, 10.023], [2.764, 7.529, 12.112], [9.275, 7.604, 11.253], [1.5, 7.999, 12.984], [3.565, 8.89, 8.155], [4.25, 2.17, 6.243], [6.486, 9.159, 12.274], [7.776, 1.858, 12.695], [6.914, 5.391, 23.908], [6.915, 2.724, 18.172], [4.202, 5.628, 24.008], [4.696, 8.924, 20.255], [9.297, 3.061, 18.938], [5.862, 0.378, 17.195], [4.169, 3.274, 19.941], [4.318, 1.725, 24.047], [8.226, 0.276, 24.05], [5.946, 0.082, 19.948], [5.844, 5.187, 18.329], [7.525, 5.754, 15.378], [4.024, 3.097, 17.4], [6.983, 7.318, 23.221], [1.42, 3.584, 22.438], [5.28, 7.341, 24.441], [10.499, 3.508, 24.027], [6.779, 4.302, 20.628], [7.353, 8.844, 16.659], [9.362, 2.065, 16.993], [0.257, 8.868, 15.34], [2.478, 2.72, 18.971], [8.253, 1.348, 21.604], [0.702, 1.482, 18.546], [9.576, 9.098, 23.843], [0.508, 7.321, 20.699], [4.527, 5.391, 20.033], [5.283, 8.675, 18.202], [9.62, 1.41, 20.063], [8.042, 8.076, 24.614], [8.329, 6.201, 22.076], [9.192, 5.128, 23.601], [5.709, 1.974, 22.614], [4.596, 4.887, 16.726], [2.732, 2.134, 22.965], [4.912, 5.415, 22.193], [9.227, 5.759, 19.578], [2.348, 5.04, 23.445], [2.996, 0.017, 24.207], [8.501, 9.032, 22.132], [6.404, 3.896, 22.459], [2.795, 8.74, 19.342], [3.39, 9.394, 21.871], [2.563, 5.842, 20.75], [10.275, 6.788, 24.087], [4.191, 8.955, 23.677], [2.478, 7.642, 17.673], [5.256, 1.777, 18.439], [4.649, 3.675, 24.522], [5.51, 0.036, 24.167], [8.037, 3.315, 23.506], [7.894, 8.448, 19.412], [5.187, 2.396, 13.699], [0.804, 5.42, 19.73], [0.096, 3.36, 16.1], [9.403, 1.82, 23.384], [5.328, 9.544, 14.533], [0.224, 0.37, 23.994], [5.358, 7.15, 20.383], [7.719, 4.472, 18.766], [6.846, 0.135, 22.541], [9.059, 7.472, 20.64], [8.568, 0.535, 18.499], [2.895, 7.368, 23.903], [1.705, 0.238, 22.474], [3.584, 6.112, 18.262], [1.311, 6.845, 22.696], [5.816, 8.789, 22.274], [0.243, 1.82, 21.894], [0.092, 5.148, 22.043], [0.853, 8.814, 22.81], [0.803, 6.512, 17.678], [0.936, 5.032, 16.316], [3.026, 1.847, 12.818], [5.392, 8.619, 16.207], [0.16, 10.125, 20.313], [2.362, 0.956, 20.631], [10.216, 0.458, 16.25], [3.942, 2.748, 13.294], [1.092, 9.406, 17.475], [3.253, 0.854, 18.367], [1.7, 10.39, 19.172], [9.498, 8.657, 12.441], [7.013, 2.833, 14.208], [7.146, 9.748, 18.271], [0.332, 9.784, 16.356], [5.736, 6.782, 15.859], [8.453, 5.092, 16.942], [7.906, 2.031, 15.606], [0.361, 6.042, 14.821], [3.503, 8.336, 16.182], [2.722, 5.155, 15.881], [1.487, 4.244, 18.134], [6.011, 4.201, 15.475], [8.534, 7.226, 14.534], [7.952, 4.411, 13.934], [10.295, 7.703, 13.968], [1.299, 3.546, 20.447]]}, "structure_after_r2SCAN": {"cell_angstrom": [10.5, 10.5, 30.0], "elements": "O O O Si O O Si Si O O O O O O Si O O Si Si O O O Si O O Si Si Si Si O O O Si Si O O O O O O O O O Si O Si O O O O O O Si Si Si O Si O Si O Si O O Si O Si Si O O O O O O O Hf Hf O O O Hf O O O Hf O Hf Hf O O O O Hf O Hf O O Hf O Hf O Hf O O Hf O Hf O O O O O O Hf O O O O Hf Hf Hf O O O O O Hf O Hf O O O Hf Hf Hf O O Hf O Hf O O O O O Ta O Ta O O O B O O Ta O Ta Ta B O O O O O O O O O O Ta O", "tags": "01010100010011000111100111110000001010000111001100110011100000001111001121211112211112222111111121111222212212222111221122211112121121122122112111111111111111111111111111", "positions_angstrom": [[1.491, 1.993, 9.008], [2.594, 3.86, 10.63], [9.067, 2.102, 5.502], [5.003, 9.242, 12.928], [9.126, 8.83, 7.66], [2.514, 6.001, 11.996], [10.117, 4.784, 8.384], [3.852, 3.66, 6.671], [1.049, 8.034, 7.727], [4.162, 10.247, 12.0], [8.272, 7.332, 5.659], [5.706, 0.946, 8.229], [7.368, 2.096, 9.998], [0.222, 10.182, 9.117], [5.2, 6.271, 7.286], [8.322, 10.027, 5.464], [3.523, 3.583, 8.231], [0.644, 0.948, 9.991], [2.309, 4.447, 12.092], [0.722, 4.143, 12.383], [7.732, 7.543, 10.651], [2.605, 4.09, 5.759], [10.39, 8.672, 8.662], [1.671, 0.423, 11.14], [9.687, 6.262, 12.034], [8.433, 2.281, 11.213], [6.744, 8.824, 10.697], [10.006, 4.748, 11.498], [1.323, 4.971, 6.133], [8.034, 4.657, 5.856], [4.728, 7.453, 6.28], [4.507, 6.543, 8.733], [7.152, 0.854, 8.98], [3.943, 8.838, 6.576], [2.875, 7.999, 10.522], [4.949, 4.838, 6.581], [10.388, 4.87, 9.939], [9.481, 3.463, 7.68], [6.614, 1.457, 5.783], [8.233, 0.871, 7.761], [0.058, 4.29, 5.394], [7.417, 10.047, 9.892], [3.412, 4.039, 13.233], [4.013, 7.951, 9.382], [1.112, 4.947, 7.761], [1.286, 8.006, 6.114], [9.844, 1.592, 10.747], [3.781, 1.671, 10.237], [4.82, 10.1, 6.149], [6.773, 6.34, 7.547], [8.688, 3.863, 11.416], [10.221, 7.746, 9.947], [9.26, 3.594, 6.063], [5.319, 1.043, 6.639], [2.858, 2.791, 9.463], [4.133, 7.87, 12.876], [3.163, 0.89, 11.532], [9.29, 6.03, 7.744], [9.034, 8.709, 6.035], [0.013, 8.662, 5.386], [8.076, 6.075, 6.663], [2.578, 8.879, 5.725], [1.52, 6.485, 5.636], [8.101, 0.973, 6.138], [5.358, 8.542, 10.001], [2.724, 7.563, 12.099], [9.242, 7.614, 11.203], [1.458, 8.104, 12.926], [3.565, 8.89, 8.155], [4.25, 2.17, 6.243], [6.465, 9.13, 12.257], [7.752, 1.925, 12.652], [6.889, 5.533, 23.801], [6.936, 2.857, 18.013], [4.177, 5.77, 23.901], [4.66, 9.092, 20.151], [9.272, 3.238, 18.872], [5.82, 0.511, 17.094], [4.14, 3.441, 19.841], [4.294, 1.868, 23.941], [8.201, 0.419, 23.943], [5.929, 0.248, 19.854], [5.778, 5.306, 18.254], [7.479, 5.879, 15.255], [4.004, 3.255, 17.295], [6.959, 7.461, 23.115], [1.395, 3.726, 22.332], [5.256, 7.483, 24.334], [10.475, 3.651, 23.92], [6.818, 4.406, 20.54], [7.336, 8.988, 16.585], [9.29, 2.222, 16.918], [0.185, 9.036, 15.254], [2.46, 2.877, 18.855], [8.239, 1.486, 21.504], [0.679, 1.641, 18.444], [9.552, 9.241, 23.736], [0.467, 7.459, 20.586], [4.441, 5.557, 19.934], [5.271, 8.832, 18.131], [9.615, 1.584, 19.976], [8.018, 8.219, 24.508], [8.304, 6.344, 21.97], [9.167, 5.27, 23.495], [5.684, 2.117, 22.508], [4.553, 5.055, 16.618], [2.708, 2.277, 22.859], [4.888, 5.558, 22.086], [9.169, 5.917, 19.47], [2.323, 5.183, 23.338], [2.972, 0.16, 24.1], [8.476, 9.174, 22.026], [6.379, 4.039, 22.353], [2.769, 8.895, 19.215], [3.353, 9.532, 21.771], [2.492, 5.972, 20.671], [10.25, 6.93, 23.981], [4.167, 9.097, 23.57], [2.402, 7.787, 17.569], [5.254, 1.94, 18.31], [4.624, 3.818, 24.416], [5.485, 0.178, 24.061], [8.012, 3.458, 23.399], [7.844, 8.593, 19.326], [5.153, 2.441, 13.663], [0.724, 5.534, 19.635], [0.024, 3.502, 16.009], [9.379, 1.962, 23.278], [5.284, 9.664, 14.466], [0.2, 0.513, 23.888], [5.275, 7.306, 20.292], [7.675, 4.628, 18.666], [6.821, 0.278, 22.435], [9.027, 7.619, 20.537], [8.551, 0.686, 18.442], [2.87, 7.511, 23.796], [1.681, 0.381, 22.367], [3.52, 6.271, 18.174], [1.287, 6.988, 22.589], [5.792, 8.932, 22.168], [0.226, 1.977, 21.796], [0.053, 5.273, 21.928], [0.829, 8.957, 22.704], [0.735, 6.647, 17.588], [0.876, 5.168, 16.231], [2.994, 1.83, 12.834], [5.36, 8.766, 16.145], [0.164, 10.291, 20.228], [2.358, 1.09, 20.532], [10.134, 0.611, 16.184], [3.894, 2.76, 13.282], [1.048, 9.561, 17.37], [3.241, 1.012, 18.277], [1.677, 10.551, 19.057], [9.455, 8.731, 12.333], [6.973, 2.938, 14.129], [7.136, 9.902, 18.183], [0.265, 9.946, 16.271], [5.708, 6.927, 15.8], [8.394, 5.254, 16.835], [7.844, 2.15, 15.532], [0.306, 6.195, 14.754], [3.478, 8.463, 16.114], [2.668, 5.327, 15.803], [1.436, 4.384, 18.032], [5.95, 4.344, 15.366], [8.482, 7.369, 14.441], [7.924, 4.511, 13.848], [10.242, 7.853, 13.895], [1.276, 3.673, 20.338]]}, "run_times": ["melt and quench of 2 cells with the learned potential PET-MAD, 64 runs (170 atoms): 2,229 to 7,857 s each on 4 vCPUs (AMD EPYC, Intel Xeon).", "r²SCAN relaxation, 128 runs (170 atoms): 117 to 1,176 s each on 16 vCPUs (AMD EPYC, Intel Xeon).", "HSE06 single point, 4 runs (170 atoms): 427 to 1,407 s each on 16 vCPUs (AMD EPYC, Intel Xeon)."]}